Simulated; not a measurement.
{"formula": "PbVO3Cl", "space_group": "Pnma", "property": "relaxed structure and ground state", "method": {"name": "r²SCAN", "program": "ABINIT 10.8.3", "in_general": "The crystal is relaxed with density functional theory in ABINIT, a plane-wave PAW code, using r²SCAN, a meta-GGA functional, with spin. DFT starts from a learned potential's guess (PET-MAD or PET-OMat) where that lies near the starting structure, and from the starting structure too where the guess goes far. A few collinear magnetic orders are tried wherever a moment survives, and the relaxation keeps the starting symmetry unless such an order lowers it. All this is at 0 K, for perfectly ordered crystals, without zero-point energy, spin–orbit coupling, a Hubbard U or long-range dispersion forces. ABINIT's PAW files are the JTH set, which was made with PBE.", "caveats": ["Spin–orbit coupling, which is left out, may narrow this gap. In our tests on 186 insulators with lead, pooled over methods from PBE and r²SCAN to hybrids and G₀W₀, it took 0.3 eV off the gap in the median, and up to 1.4.", "With this program's PAW files, the formation energies of some oxides, nitrides and fluorides lay 0.04 to 0.07 eV per atom from another program's in tests."]}, "values": {"volume_Å3_per_atom": 16.1, "density_g_per_cm3": 5.87, "formation_energy_eV_per_atom": -2.063, "band_gap_eV": 2.37, "least_direct_gap_eV": 2.47, "magnetic_order": "none"}, "structure": {"cell": {"a": 10.204, "b": 5.28, "c": 7.174}, "sites": [["Pb", "4c", 0.1687, 0.25, 0.1078], ["V", "4c", 0.0274, 0.25, 0.5688], ["O", "4c", 0.1379, 0.25, 0.7308], ["O", "8d", 0.0871, 0.0073, 0.3872], ["Cl", "4c", 0.3948, 0.25, 0.448]], "relaxed_in": "r²SCAN", "starting_structure": "a measured one from the Crystallography Open Database", "before_relaxation": {"space_group": "Pnma", "cell": {"a": 10.022, "b": 5.287, "c": 7.171}, "sites": [["Pb", "4c", 0.1701, 0.25, 0.1154], ["V", "4c", 0.0274, 0.25, 0.5681], ["O", "4c", 0.1401, 0.25, 0.7284], ["O", "8d", 0.0892, 0.0084, 0.3867], ["Cl", "4c", 0.3951, 0.25, 0.447]]}}, "measured": ["Measured at 153 K: a = 10.022 Å, b = 5.287 Å and c = 7.171 Å (Sahin and Emirdag-Eanes, Zeitschrift für Kristallographie - New Crystal Structures 222, 159, 2007; COD 8102966). The relaxed volume is 1.7% larger. In the measured cell, the relaxed fractional coordinates put every atom within 0.06 Å of its measured place."], "notes_on_the_results": {"notes": ["Relaxed PbVO₃Cl: space group Pnma, 24 atoms in the primitive cell, 16.10 Å³ per atom, 5.87 g/cm³", "Neighbours: Pb has 3 O (2 at 2.52 and 1 at 2.72 Å) and 4 Cl (1 at 2.82, 2 at 2.95 and 1 at 3.36 Å) [4 more O at 3.25 to 3.41 Å]. V has 5 O (1 at 1.62, 2 at 1.82 and 2 at 1.93 Å) [VO₅ square pyramid]. O1 has 1 V at 1.62 Å and 1 Pb at 2.72 Å (V–O–Pb 142°). O2 has 2 V at 1.82 and 1.93 Å (100° apart) and 1 Pb at 2.52 Å. Cl has 4 Pb (1 at 2.82, 2 at 2.95 and 1 at 3.36 Å). The shortest V–V distance is 2.87 Å and Pb–V 3.61 Å.", "The strongest bonds, judged by their lengths, form layers, and the shortest contact between those is Pb–O at 3.25 Å.", "DFT ends in this structure both from the starting structure and from a learned potential's guess.", "Formation energy: −2.063 eV per atom, from fcc Pb (space group Fm-3m), bcc V (space group Im-3m), O₂ molecules and Cl₂ molecules.", "Magnetism: no moments survive from a start with parallel spins.", "Band gap (r²SCAN): 2.37 eV, indirect, from Γ to the zone-boundary point k = (0.5, 0, 0.5). The least direct gap is 2.47 eV, at Γ. Spin–orbit coupling, which is left out, may narrow this gap. In our tests on 186 insulators with lead, pooled over methods from PBE and r²SCAN to hybrids and G₀W₀, it took 0.3 eV off the gap in the median, and up to 1.4. Here k is in the reciprocal axes of the conventional cell."]}, "run_times": {"this_calculation": ["The learned potential PET-OMat, first guess at the structure, which DFT may not use (24 atoms): 11 s on 4 vCPUs (AMD EPYC).", "ABINIT, r²SCAN single point, 2 runs (24 atoms, spin-polarised, light settings): 7.8 min (12 k-points) and 16 min (18 k-points) on 16 vCPUs.", "The learned potential PET-OMat, finite-difference Hessian to precondition DFT's relaxation, 3 runs (24 atoms): 10 to 12 s each on 4 vCPUs (AMD EPYC), summing to 33 s.", "ABINIT, r²SCAN relaxation, 3 runs (24 atoms): from 26 min (48 k-points, 3 steps) to 49 min (12 k-points, 7 steps) on 16 vCPUs, summing to 1.8 h.", "ABINIT, r²SCAN single point with band energies (24 atoms, 36 k-points, bands at 120 k-points): 25 min on 16 vCPUs (Intel Xeon).", "Together these used 42 vCPU-hours."]}}